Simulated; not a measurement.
{"formula": "NbSeO5", "space_group": "P1", "property": "large polarons", "method": {"name": "r²SCAN+rVV10, by Fröhlich's model and Feynman's solution of it, from the band masses, the Born charges and the vibrations at Γ, with the response to a field in r²SCAN", "program": "dft", "known_error": "In our tests on six simple semiconductors and halides, the electrons' coupling lay within 20% of the value that follows from measurements in five (listed by Devreese, arXiv:cond-mat/0004497) and was half of it in CuCl (whose measured phonon we took from memory), and holes, edges of d or f bands and compounds of Pb, Bi or Po weren't tested."}, "notes": ["Spin–orbit coupling is left out. Where an edge is made of the levels of Se, other than s levels, it can change that carrier's mass severalfold, and the other values change with the mass.", "Masses are in electron masses, at the polar phonons' energy from each band edge, and α is the Fröhlich coupling. The model leaves out short-range forces, which can trap a carrier whatever its α.", "Here k is in the reciprocal vectors of the cell that is given.", "The remaining notes are on the crystal's structure and ground state.", "In a wide-gap oxide of Ti, V, Nb, Ta, Mo or W, the gap in r²SCAN+rVV10 is typically 0 to 15% below the measured edge of absorption, by our tests."], "structure": {"cell": {"a": 5.156, "b": 5.6, "c": 7.374, "alpha": 72.08, "beta": 69.9, "gamma": 84.29}, "sites": [["Nb", "1a", 0, 0, 0], ["Nb", "1a", 0.05, 0.9428, 0.5009], ["Se", "1a", 0.4379, 0.5808, 0.204], ["Se", "1a", 0.6074, 0.3734, 0.7203], ["O", "1a", -0.0115, 0.8737, 0.7832], ["O", "1a", 0.2018, 0.6299, 0.4163], ["O", "1a", 0.3163, 0.7763, 0.018], ["O", "1a", 0.2765, 0.2961, 0.8083], ["O", "1a", 0.3558, 0.1004, 0.4144], ["O", "1a", 0.6402, 0.674, 0.6306], ["O", "1a", 0.7037, 0.7552, 0.1838], ["O", "1a", 0.721, 0.2718, 0.9185], ["O", "1a", 0.7626, 0.239, 0.5423], ["O", "1a", 0.9804, 0.0767, 0.23]], "relaxed_in": "r²SCAN+rVV10", "starting_structure": "a calculated one from the Alexandria database"}, "values": {"electron_frohlich_coupling": 4.63, "electron_polaron_binding_meV": 329, "electron_polaron_mass_m_e": 11, "hole_frohlich_coupling": 5.43, "hole_polaron_binding_meV": 393, "hole_polaron_mass_m_e": null, "mean_longitudinal_polar_phonon_meV": 67}, "ground_state": {"method": "r²SCAN+rVV10", "program": "dft", "energy_above_hull_meV_per_atom": 56, "magnetic_order": "none"}, "notes_on_the_results": {"notes": ["ε∞ is 4.18 and ε₀ is 22.6, and 1/ε∞ − 1/ε₀, as a mean over directions, is 0.190. The longitudinal polar modes that screen most lie between 29 and 118 meV. One mean stands for them only roughly.", "Electrons, at the zone-boundary point k = (0.5, 0, 0): the conductivity mass is 3.0, and α uses ⟨√m⟩² = 2.6. Summed over the polar modes, α is 4.63, and with a mean phonon of 66 meV the length √(ħ/2mω) is 4.7 Å. The polaron is bound by 329 meV, and its mass is 11. With the band's anisotropy, the coupling adds to the polaron's mass, to first order, as α = 5.17 would in a round band. By direction and band, the masses run from about 1.5 to 6.6 or more, so one mass stands for them only roughly. So heavy a carrier, with so short a length, may really be a small polaron, which this model doesn't describe. The band is no ellipsoid, and by a rough estimate its warping could change the polaron's mass by a tenth to a fifth. Another valley at a point near k = (0.5, 0.5, 0.5), 0.06 eV further from the gap, is left out.", "Holes, at a point near k = (0.36, −0.3, 0.47): the conductivity mass is 3.6, and α uses ⟨√m⟩² = 3.6. Summed over the polar modes, α is 5.43, and with a mean phonon of 67 meV the length √(ħ/2mω) is 4.0 Å. The polaron is bound by 393 meV, and its mass is 26. With the band's anisotropy, the coupling adds to the polaron's mass, to first order, as α = 7.04 would in a round band. By direction and band, the masses run from about 1.3 to 16 or more, so one mass stands for them only roughly. The polaron's mass counts as no value, since at so strong a coupling it rises steeply with any error in α, and the carrier may trap itself.", "Each band within 0.12 eV of an edge is calculated out to 0.4 Å⁻¹ from it, and interpolated smoothly between the calculated directions. The conductivity mass is from the carriers' mean squared speed in those bands, by Boltzmann's weights. Their kT is set to two fifths of the phonons' energy, so that a parabolic band's current would be carried at that energy.", "For the coupling and the range of masses, a band is taken as a parabola in each direction, which understates α and the polaron's mass where it flattens further out. Where it doesn't reach the phonons' energy, the parabola is fitted where it comes nearest to that, and is rough. In the coupling, a split-off band counts by its Boltzmann factor at 300 K, or is left out if it's over 0.04 eV away and flat in some direction. A polaron's mass is the conductivity mass times the factor that Feynman's whole solution gives for the ellipsoid that best fits its band."]}, "run_times": {"this_property": ["r²SCAN+rVV10 finite-difference Γ-point phonons with their ground state (14 atoms, 48 k-points): 3.4 min on 16 vCPUs (Intel Xeon).", "r²SCAN DFPT permittivity and Born charges with their ground state (14 atoms, 48 k-points, further k-points of its own for the field's response): 10 s on 16 vCPUs (Intel Xeon).", "r²SCAN+rVV10 single point with band energies, 4 runs (14 atoms, 48 k-points): from 7 s (bands at 37 k-points) to 22 s (bands at 393 k-points) on 16 vCPUs (Intel Xeon), summing to 58 s.", "r²SCAN+rVV10 single point with band energies, 2 runs (14 atoms, 48 k-points): 17 s (bands at 1 k-point) and 22 s (bands at 9 k-points) on 4 vCPUs (Intel Xeon).", "Together these used 76 vCPU-minutes."]}}